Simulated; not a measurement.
{"film": "amorphous InGaZnO₄ of low density (5.53 g/cm³)", "defect": "one H in an oxygen vacancy", "method": "Plane-wave PAW DFT in VASP 6.6.1, with the potentials In_d, Ga_d_GW, Zn, O and H, at 450 eV, in a periodic amorphous cell of about 72 metal atoms, made self-consistent at the one k-point (¼, ¼, ¼). Each run begins with a rough one in PBEsol, which in a charged cell gives a BRMIX warning, as it starts from neutral atoms. Every run is a single point at a structure that r²SCAN relaxed in our DFT code, in a cell that a learned potential had quenched. A defect's structure is a minimum from a search about one site. It needn't be the lowest there, nor its charge the stable one. The cell has one defect for about 100 O, and a uniform background cancels any charge. Its O are matched to the perfect film's by the least movement, which also names any vacant site, and a distance from the defect is from the nearest of that site and its H. r²SCAN and LAK are meta-GGAs, and HSE06 is a screened hybrid. A quadrupole coupling, as NMR sees it, is C_Q = eQV_zz/h, where V_zz is the largest principal value in size of the electric field gradient at the nucleus, with the atoms at rest and no spin. η is that tensor's asymmetry, from 0 to 1, and near 1 the sign of C_Q means little. Q is 2.85783 for ²H, −25.58 for ¹⁷O, 772 for ¹¹⁵In, 107 for ⁷¹Ga and 122 for ⁶⁷Zn, in mb (Pyykkö, Mol. Phys. 116, 1328, 2018), the last good to 8%. The cores are frozen, so their polarisation is left out. The atoms described are any H, any hydroxyl's O, the nearest metal to any H on metal and, where electrons are trapped, the nearby metal or pair of metals whose spheres gain most s electrons in r²SCAN. Beside an H, those must also match the metals that hold the electrons in our DFT code. If that leaves no O or no metal, the most changed one is added, which is that within 4 Å whose 1s level the defect moves most, up or down. In, Ga and Zn count as bonded to O within 2.65, 2.35 and 2.5 Å, and to H within 2.45, 2.2 and 2.25, and H to O within 1.3.", "film's_making": "The film is modelled by 8 cubic, periodic and stoichiometric cells of 168 atoms, with no surface and no hydrogen of their own. A learned potential cooled each from a melt, at 10 K/ps from 1,900 to 700 K, in a swollen box that it then released, which left it less dense, with wider voids. r²SCAN relaxed the cells to zero pressure, though a cube keeps a shear stress of about 1 GPa, and aged them: it put a vacancy (neutral, and +2) or a proton at each O, or a hydride beside each metal atom, relaxed, undid that and relaxed again, and kept any form that was over 0.04 eV lower with no O–O or metal–metal bond. A wider search can still find lower ones. A sputtered or ALD film isn't made so, and its structure may differ.", "known_errors": "Against PySCF's r²SCAN with all electrons in 11 small molecules, the gradients at In, Ga and Zn were on average 10 to 12% too small with the usual potentials, and 2 to 4% with semicore ones, which free the next s and p shells. With either they were about 4% too small at O, and 3% too large at H. In four cells of amorphous InGaZnO₄, semicore potentials raised In's by 10%, Ga's by 9% and Zn's by 4%. No value here is corrected for that. In five defects' cells with the usual potentials, a cutoff of 600 eV or four k-points moved an element's in r²SCAN by under 1% on average. No larger cell was tried, and no second code has repeated a film.", "lab_check": "Against seven measured couplings of Zn, Ga and O in crystalline oxides and hydroxides, r²SCAN's median miss was 20%, which misses our bar of 15%, LAK's 20% and HSE06's 18%. r²SCAN's were 20 to 26% too small at three Ga, 43% at the one Zn, and up to 17% too large at three O. With semicore potentials, which we tried afterwards, its median miss was 18%. We found none at In or H, or in a film.", "series": "Quadrupole couplings: single H atoms in oxygen vacancies in amorphous InGaZnO₄ of low density (5.53 g/cm³)", "cell": {"name": "cell 4, site 114", "atoms_with_no_defect": "In24 Ga24 Zn24 O96", "side_Å": 13.16, "film's_density_g/cm³": 5.53}, "charge": "+1", "hydrogen_is": "H on metal", "metals_about_the_vacant_site_in_the_perfect_film": "InGa2Zn", "atoms_within_4_Å_of_the_defect_or_described_below,_by_their_numbers_in_this_cell,_xyz_in_Å": "the vacant site: -0.19 -0.32 -0.04; H 167: 0.00 0.00 0.00; Ga 35: 1.33 -0.31 -0.80; O 147: -1.52 -0.61 -1.93; In 22: 0.83 0.02 2.20; O 134: 2.25 -0.78 0.79; Ga 24: -2.13 0.96 -1.10; O 156: -2.45 0.80 0.69; O 96: 0.06 1.88 1.89; Zn 66: -1.88 -2.19 -1.03; O 105: 2.10 1.30 -1.44; O 77: 1.40 -1.37 -2.25; O 128: -1.13 2.39 -1.72; O 94: -0.09 -1.66 2.89; Ga 33: -1.79 1.97 1.90; Zn 69: 0.79 2.59 -2.02; Zn 53: -1.67 -2.46 2.25; O 98: -2.14 -3.28 0.54; In 8: -0.37 -1.51 -3.45; O 104: -0.53 -3.49 -1.83", "nuclei": [{"nucleus": "²H of atom 167", "is": "an H on metal", "neighbours_(and_how_many_O_each_metal_has)": "Ga at 1.58 Å (3 O), In at 2.35 Å (4 O); nearest O at 2.51 and 2.53 Å", "C_Q_MHz": {"r²SCAN": 0.065, "LAK": 0.068, "HSE06": 0.065}, "η": {"r²SCAN": 0.29, "LAK": 0.29, "HSE06": 0.29}}, {"nucleus": "¹⁷O of atom 156", "is": "the most changed O within 4 Å", "neighbours_(and_how_many_O_each_metal_has)": "Ga at 1.81 Å (4 O), Ga at 1.83 Å (4 O)", "from_the_defect_Å": 2.63, "in_the_perfect_film": "Ga at 1.86 Å (4 O), Ga at 1.91 Å (5 O), Zn at 2.20 Å (4 O)", "moved_from_there_Å": 0.31, "in_the_perfect_film_in_r²SCAN": {"C_Q_MHz": 6.43, "η": 0.3}, "C_Q_MHz": {"r²SCAN": 5.11, "LAK": 4.78, "HSE06": 5.28}, "η": {"r²SCAN": 0.98, "LAK": 0.96, "HSE06": 1.0}}, {"nucleus": "⁷¹Ga of atom 35", "is": "the nearest metal to an H on metal", "neighbours": "O at 1.80, 1.89 and 1.90 Å; H at 1.58 Å; nearest metal In at 3.05 Å", "from_the_defect_Å": 1.58, "in_the_perfect_film": "O at 1.80, 1.86, 1.86 and 1.87 Å; nearest metal Zn at 3.01 Å", "moved_from_there_Å": 0.15, "in_the_perfect_film_in_r²SCAN": {"C_Q_MHz": -17.5, "η": 0.98}, "C_Q_MHz": {"r²SCAN": -25.6, "LAK": -25.6, "HSE06": -26.6}, "η": {"r²SCAN": 0.3, "LAK": 0.31, "HSE06": 0.31}}], "other_atoms_within_4_Å": {"columns": "the atom (and its neighbours), its distance from the defect in Å, C_Q in MHz in the perfect film in r²SCAN, the same here in r²SCAN, LAK and HSE06, and η here in r²SCAN", "rows": ["O 147 (InGaZn, was InGaZn2) 2.33 -3.95 6.29 5.96 6.44 0.44", "In 22 (4 O and 1 H, was 5 O) 2.35 -216 -234 -231 -249 0.24", "O 134 (InGa2) 2.51 5.74 5.62 5.11 5.87 0.23", "Ga 24 (4 O, was 5 O) 2.55 6.6 -9.3 -9.2 -9.8 0.81", "O 96 (InGaZn) 2.67 4.86 5.10 4.73 5.31 0.28", "Zn 66 (4 O) 2.70 19.1 -35.1 -35.2 -37.3 0.22", "O 105 (Ga2Zn) 2.85 5.40 5.26 4.89 5.41 0.56", "O 77 (InGaZn) 2.92 4.75 4.36 -4.12 4.54 0.98", "O 128 (Ga2Zn) 3.15 5.36 5.14 4.78 5.36 0.60", "O 94 (InZn2) 3.22 4.94 5.50 4.94 5.76 0.27", "Ga 33 (4 O) 3.27 -10.2 -16.3 -16.2 -17.1 0.65", "Zn 69 (4 O) 3.38 -22.0 -22.6 -22.8 -23.8 0.68", "Zn 53 (4 O) 3.46 29.4 27.9 28.3 28.4 0.69", "O 98 (Zn4, was Zn5) 3.59 2.78 2.24 2.12 2.27 0.83", "In 8 (6 O, was 5 O) 3.61 181 176 175 187 0.71", "O 104 (InGaZn2, was GaZn2) 3.66 3.97 5.17 4.73 5.37 0.73"]}, "run_times": ["r²SCAN ground state, with core levels and field gradients, in VASP, 2 runs (168 atoms): 605 to 772 s each on 16 vCPUs (AMD EPYC).", "LAK ground state, with core levels and field gradients, in VASP (168 atoms): 689 s on 16 vCPUs (Intel Xeon).", "HSE06 ground state, with core levels and field gradients, in VASP (168 atoms): 4,182 s on 16 vCPUs (AMD EPYC)."]}